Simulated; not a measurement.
{"formula": "Cu2(OH)3Cl", "space_group": "C2/m", "property": "electronic permittivity and Born charges", "method": {"name": "HSE06 perturbation theory, with the ions held, on the structure from r²SCAN, in its magnetic order", "program": "dft", "known_error": "In our tests of HSE06 on 15 magnetic insulators, beside four in which it gave no value or didn't finish, the electronic permittivity was typically 6% from the measured one, and no crystal's mean error was much over 10%, except in two compounds of Eu, whose values were 20 and 51% too high, but no tested crystal was molecular or hydrogen-bonded."}, "notes": ["The indices and the reflectance, at normal incidence, hold well below the gap and above the vibrations, and the polarisability is by Clausius and Mossotti's relation. A single permittivity is a mean over directions, and the single index and the reflectance follow from the mean electronic permittivity. The principal indices are listed lowest first, and the birefringence is their spread.", "Tensors have x along a and y in the plane of a and b, and a Born tensor is that of the atom at its site's listed position, with a row for each direction of the field. An element's sites are numbered in the structure's order.", "The remaining notes are on the crystal's structure and ground state.", "A measured crystal that otherwise matches it is reported with a distortion to a lower symmetry, which the calculated one lacks.", "r²SCAN can choose the wrong magnetic order, or give one to a crystal that really has none."], "caution": "Some of these results are doubtful; see the notes after them.", "structure": {"cell": {"a": 10.021, "b": 6.824, "c": 6.147, "beta": 116.3}, "sites": [["Cu", "2a", 0, 0, 0], ["Cu", "2c", 0, 0, 0.5], ["Cu", "4e", 0.25, 0.25, 0], ["O", "4i", 0.2179, 0, 0.1441], ["O", "8j", 0.0475, 0.193, 0.7602], ["H", "4i", 0.2634, 0, 0.3221], ["H", "8j", 0.0208, 0.3043, 0.2842], ["Cl", "4i", 0.3131, 0, 0.6914]], "relaxed_in": "r²SCAN", "starting_structure": "a calculated one from the Materials Project"}, "values": {"electronic_permittivity": 3.29, "refractive_index": 1.81, "principal_refractive_indices": [1.801, 1.807, 1.835], "birefringence": 0.034, "reflectance_below_the_gap": 0.084, "electronic_polarisability_Å3_per_formula_unit": 9.74, "electronic_permittivity_tensor": [[3.31, 0, 0.05], [0, 3.24, 0], [0.05, 0, 3.32]], "born_charges_e": [{"site": "Cu1", "mean": 2.01, "tensor": [[2.55, 0, -0.16], [0, 1.72, 0], [-0.21, 0, 1.77]]}, {"site": "Cu2", "mean": 2.0, "tensor": [[1.59, 0, 0.07], [0, 1.95, 0], [-0.08, 0, 2.46]]}, {"site": "Cu3", "mean": 2.04, "tensor": [[2.04, 0.4, 0.11], [0.49, 2.17, 0.11], [0.2, 0.12, 1.91]]}, {"site": "O1", "mean": -1.45, "tensor": [[-1.32, 0, 0.14], [0, -1.5, 0], [0.05, 0, -1.53]]}, {"site": "O2", "mean": -1.49, "tensor": [[-1.53, 0.21, -0.15], [0.05, -1.47, -0.13], [-0.08, -0.2, -1.46]]}, {"site": "H1", "mean": 0.58, "tensor": [[0.24, 0, -0.2], [0, 0.23, 0], [-0.15, 0, 1.26]]}, {"site": "H2", "mean": 0.56, "tensor": [[0.75, 0.52, 0.08], [0.47, 0.69, 0.12], [0.04, 0.1, 0.24]]}, {"site": "Cl", "mean": -1.32, "tensor": [[-1.47, 0, 0.14], [0, -1.18, 0], [0.13, 0, -1.3]]}]}, "measured": ["Measured on Cu2Cl(OH)3 (atacamite, Pnma): refractive index 1.86 (at 589 nm).", "Measured on Cu2Cl(OH)3 (atacamite, Pnma): refractive index 1.86 (at 589 nm, single listed value).", "Measured on Cu2Cl(OH)3 (atacamite, Pnma): size of the birefringence 0.047 (single crystal, at 589 nm).", "Measured on Cu2(OH)3Cl (atacamite, Pnma): size of the birefringence 0.049 (at 589 nm, gamma minus alpha)."], "ground_state": {"method": "r²SCAN", "program": "dft", "energy_above_hull_meV_per_atom": 6, "magnetic_order": "ferrimagnetic"}, "notes_on_the_results": {"notes": ["Where the gap without exact exchange is narrow or closed, as it is here, HSE06's electronic permittivity can be far off.", "The structure's stability wasn't tested in HSE06. In r²SCAN a vibration at Γ is imaginary, at 125i cm⁻¹.", "The remaining notes are on the crystal's structure and ground state.", "The crystal lies 6 meV per atom above another structure of this formula, one from the Materials Project in space group P2_1/c.", "Its opposed Cu moments are equal, as in an antiferromagnet, and it counts as ferrimagnetic only because no symmetry relates their sites.", "Without a U, the gap in r²SCAN of a compound with moments on an open d shell can be several times too narrow."]}, "run_times": {"this_property": ["HSE06 single point (18 atoms, 48 k-points, spin-polarised): 42 s on 16 vCPUs (Intel Xeon).", "HSE06 DFPT permittivity and Born charges with their ground state (18 atoms, 48 k-points, further k-points of its own for the field's response, spin-polarised): 7.0 min on 32 vCPUs (Intel Xeon).", "Together these used 3.9 vCPU-hours."]}}